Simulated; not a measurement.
{"formula": "La7RuBr12", "space_group": "R-3", "property": "a calculation that gave no result", "of": {"calculation": "a fit to the energies of spin orders", "settings": {"transition": "Néel"}}, "method": {"name": "a fit to the energies of spin orders, for the crystal as relaxed in r²SCAN+rVV10", "program": "The DFT code for the ground state"}, "notes": ["The remaining notes are on the crystal's structure and ground state.", "r²SCAN+rVV10 can choose the wrong magnetic order, or give one to a crystal that really has none."], "caution": "The crystal's structure or ground state is in some doubt; see the notes after the results.", "structure": {"cell": {"a": 15.354, "c": 10.181}, "sites": [["La", "3a", 0, 0, 0], ["La", "18f", 0.0418, 0.1634, 0.3346], ["Ru", "3b", 0, 0, 0.5], ["Br", "18f", 0.0273, 0.5883, 0.1611], ["Br", "18f", 0.0496, 0.191, 0.85]], "relaxed_in": "r²SCAN+rVV10", "starting_structure": "a calculated one from the Alexandria database"}, "ground_state": {"method": "r²SCAN+rVV10", "program": "dft", "energy_above_hull_meV_per_atom": 28, "magnetic_order": "antiferromagnetic", "kind_of_order_is_decided_in_this_method": false}, "notes_on_the_results": {"notes": ["The calculation in r²SCAN+rVV10 gave no ordering temperature. The couplings were to be fitted to the energies of collinear orders. 6 runs were made, in cells of up to 40 atoms, of which 6 are left out, for moments that changed their sizes or directions. That leaves too few to fix the couplings, so there are no values. Spins that turn over or change size with their order don't follow a Heisenberg model.", "The remaining notes are on the crystal's structure and ground state.", "In r²SCAN+rVV10, a gap as narrow as this crystal's is often half the real one, or less."]}, "run_times": {"this_calculation": ["r²SCAN+rVV10 single point, 7 runs (40 atoms, spin-polarised): from 26 s (3×3×3 k-mesh) to 3.4 min (18 k-points) on 16 vCPUs (Intel Xeon), summing to 8.4 min."]}}